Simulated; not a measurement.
{"formula": "Ca2CuO3", "space_group": "Immm", "property": "sound speeds, the Debye temperature, and rough estimates of the thermal conductivity", "method": {"name": "Christoffel's equation for sound, starting from the crystal as relaxed in BEEF-vdW", "program": "VASP 6.6.1", "run_in": "BEEF-vdW", "by_quantity": ["Debye temperature, longitudinal speed of sound, transverse speed of sound: BEEF-vdW, from the elastic constants"], "in_general": "The elastic constants, from strained cells in the ground state's own method, give the speeds and the Debye temperature. Cahill's model gives the conductivity of a glass, and Slack's formula a rough one for the crystal, with no scattering calculated and the anharmonicity guessed from Poisson's ratio. In our test on 51 measured crystals, with r²SCAN's elastic constants, Slack's was typically off by a factor of 2.6, either way. The ground state's own program gives the stresses. Our own scripts fit the elastic constants to them, and apply the published formulas."}, "structure": {"cell": {"a": 3.303, "b": 3.848, "c": 12.281}, "sites": [["Ca", "4i", 0, 0, 0.3505], ["Cu", "2a", 0, 0, 0], ["O", "2d", 0.5, 0, 0.5], ["O", "4i", 0, 0, 0.1612]], "relaxed_in": "BEEF-vdW", "starting_structure": "a measured one from the Crystallography Open Database"}, "values": {"longitudinal_sound_speed_of_a_polycrystal_in_km/s": 6.65, "shear_sound_speed_of_a_polycrystal_in_km/s": 3.75, "Debye_mean_of_the_sound_speeds_in_km/s": 4.06, "highest_sound_speed_in_any_direction_in_km/s": 8.12, "lowest_sound_speed_in_any_direction_in_km/s": 2.72, "acoustic_impedance_of_a_polycrystal_in_MRayl": 27.1, "Debye_temperature_from_the_elastic_constants_in_K": 514, "least_lattice_thermal_conductivity_at_300_K_by_Cahill's_model_in_W/(m_K)": 1.18, "lattice_thermal_conductivity_at_300_K_by_Slack's_formula_in_W/(m_K)": 13.0}, "notes_on_the_results": {"notes": ["Sound, from the elastic constants by VASP's BEEF-vdW: in a polycrystal 6.65 km/s lengthwise and 3.75 in shear, from a bulk modulus of 104 GPa, a shear modulus of 57.3 GPa and a density of 4.08 g/cm³. Its acoustic impedance is 27.1 MRayl.", "The three waves' speeds in km/s are 6.38, 3.12 and 2.72 along a; 7.45, 4.94 and 2.72 along b; 7.48, 4.94 and 3.12 along c. Over all directions they range from 2.72 to 8.12.", "Debye temperature: 514 K, from a mean speed of 4.06 km/s, which is over the single crystal's directions and weights the slowest waves most.", "Cahill's model gives 1.18 W/(m K) at 300 K for the conductivity that its lattice would have as a glass, which is roughly the least that it could have.", "Slack's formula gives 13 W/(m K) at 300 K, for 6 atoms in the primitive cell and a Grüneisen parameter of 1.58, which is only guessed from Poisson's ratio, 0.27. No scattering of phonons was calculated."]}, "run_times": {"this_calculation": ["The learned potential PET-OMat, finite-difference Hessian to precondition DFT's relaxation, 9 runs (12 atoms): 9 to 10 s each on 4 vCPUs (AMD EPYC), summing to 88 s.", "VASP, BEEF-vdW relaxation in a fixed cell for the elastic constants, 9 runs (12 atoms, 2,312 k-points, spin-polarised): from 35 min (1 step) to 3.3 h (2 steps) on 16 vCPUs, summing to 15 h.", "Together these used 237 vCPU-hours."]}}